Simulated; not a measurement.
{"title": "Selective deposition: binding and first reactions of SiMe₂(NMe₂)₂ [bis(dimethylamino)dimethylsilane] on amorphous MoO₃ with 4.1 OH per nm² (a model of molybdenum's native oxide)", "notation": "A star marks what is bound to the surface. Me is methyl and NMe₂ is dimethylamido.", "series": [{"series": "Selective deposition: SiMe₂(NMe₂)₂ [bis(dimethylamino)dimethylsilane] on each surface", "what_changes": "the surface"}, {"series": "Selective deposition: each inhibitor on amorphous MoO₃ with 4.1 OH per nm² (a model of molybdenum's native oxide)", "what_changes": "the inhibitor"}], "method": {"slab": "The slab is a free film of fixed area, which a learned potential quenched from the melt, gave three split water molecules on top, and annealed. r²SCAN+rVV10 then relaxed it, and found no lower form in three anneals of 2 ps from 600 K. Its lower part is held, and its back is bare. For this record DFT relaxed all but the 43 held atoms of the slab's 105 (Mo₂₄H₆O₇₅), in a periodic cell of 13.00 by 13.00 Å at 120° (1.46 nm²) that is 35 Å high.", "dft": "Plane-wave PAW DFT, with a cutoff of 540 eV (around which the plane waves fade out), the Γ point alone, Gaussian smearing of 0.01 eV and a dipole correction. Each gas is one molecule in a box, at the same cutoff. Structures were converged on r²SCAN+rVV10's own forces, to 0.03 eV/Å unless a doubt says otherwise, by our optimiser, in which a learned potential only chooses the next point. Each energy is then a single point with a search for lower electronic states, magnetic ones included. The values in HSE06-D3(BJ), optB88-vdW, rev-vdW-DF2 and ωB97M-V are such single points on r²SCAN+rVV10's structures, and not those methods' own minima or saddles. ωB97M-V was run only where r²SCAN+rVV10 gives the slab a gap of over 1.2 eV in all the states concerned.", "search_for_poses": "Poses of the whole molecule were proposed by the learned potential PET-MAD-S 1.6.0 and another learned potential, from 240 starts and by brief heating. DFT relaxed 7 of the lowest. The bound state is the lowest that stayed whole, of those and of the reactions' own starts, and a lower one may exist.", "search_for_reactions": "The sorts of reaction were chosen by rule, from the molecule's groups and the face's sites. Each was searched with the potential PET-MAD (PET-MAD-S 1.6, learned from r²SCAN without spin), with D3(BJ) added, from many docked starts at a few sites of each kind and from the lowest poses, by climbing from half-made bonds and by driving them. A second search with a learned potential proposed further paths. DFT followed the likeliest paths of the likeliest sorts, going by their tops and by how firmly their products are held. A product is its own path's, where one was joined, and a lower one may lie at another site. A saddle has a negative curvature in DFT, and was followed down on both sides. No barrier was searched for between the gas, the bound state and a path's own start. A lower path, or another reaction altogether, may exist.", "warnings": "The optimiser's points go through the program's interface for dynamics, which can warn of a trajectory's energy whenever the search jumps to an unrelated structure. A real change of electronic state at a given structure shows against its single point, and is then listed as a doubt.", "states": "All of these are r²SCAN+rVV10's, unless a key names another method. An atom's number is its place in the cell, and a bonded neighbour is any atom within about 1.3 times the sum of the covalent radii, which at a saddle can be a mere contact. Energies count from the surface before the step, with any arriving gas far away. An imaginary wavenumber is from DFT's curvature along a direction that the optimiser's model gave, so its size is a lower limit. Atoms' moments are Hirshfeld's. A slab's gap and edges are those of the whole thin slab at its k-points, surface states and underside included, so they aren't the material's own. Where a molecule has no bound empty level, its LUMO is a state of its box. The dipole is the whole cell's, and is positive where its positive end is on top. Positions are those of the molecule and the atoms that hold it, with the vacuum along +z."}, "known_errors": ["This method's transition states missed our check against measurements: r²SCAN+rVV10 put 18 of 19, mostly of small molecules on silicon and metals, lower against the gas than experiments do, and was off by 0.38 eV on average (76% of their mean size, or 3.7 decades in a rate at 250 °C), and rev-vdW-DF2 by 0.30 eV (59%). A second check judged r²SCAN+rVV10's mean errors by pass marks that we fixed beforehand. Its measurements are mostly of small molecules, and its desorptions mostly of weakly bound ones, near 200 K. The 55 free-energy barriers to desorption from metals were 22% off, mostly too high, which passes, but is no better than guessing one value for all (rev-vdW-DF2 was 30% off, mostly too low, and misses). Without Au and Ag r²SCAN+rVV10's error is 32%, which would miss. The 31 on bare oxides and graphite were 18% off, which passes (rev-vdW-DF2 was 29% off, and misses). The 20 prefactors of desorption were 1.5 decades off, mostly too high, which only just passes, but is no better than guessing one value for all. The 16 free-energy barriers to a first reaction on metals were 26% off, mostly too low, which misses (rev-vdW-DF2 was 26% off, mostly too low, and misses). The 14 free-energy barriers to a layer's decomposition on metals were 51% off, mostly too high, which misses, and is no better than guessing one value for all (rev-vdW-DF2 was 50% off, and misses). The worst was four times too high, in a perfect layer that left its fragments no free site, and 3 more layers gave no value. The 10 chances that a precursor reacts at a collision were 4.2 decades off, too high in 8, which misses, and is no better than guessing one value for all (rev-vdW-DF2 was 4.0 decades off, too high in 8, and misses). About half of those references are our estimates from the dose that saturates a face, whereas the calculation is for its best site. The 12 chances that H₂ or CH₄ reacts at a collision with a metal were 1.6 decades off, too high in 12, which passes (rev-vdW-DF2 was 1.0 decades off, too high in 10, and passes). The 43 full layers' densities were 27% off, which misses. On metals the outcome was right for 42 of 43 molecules that react on heating, and 18 of 27 that leave whole, which misses. Another 5 of its slowest cases hadn't ended. No rate was checked for a precursor of Mo, Ru or Hf, on a native oxide, or for any precursor on a layer.", "In r²SCAN+rVV10, 39 bound states moved by 0.02 eV on average (1% of the binding), and by 0.2 eV at most. The tops of 34 fastest reactions moved by 0.11 eV (11% of the barrier): four were lower by 0.1 to 0.5 eV, and three were higher, the worst by 0.8 and 1.2 eV. Once a slower reaction's top fell by 0.5 eV, which made it the fastest. Both searches share their potentials and their rules for sites, so they can miss the same path.", "Outside the rates, energies are electronic ones, extrapolated to no smearing, with no zero-point, thermal or entropy terms and no spin–orbit coupling. They hold for this slab and coverage, and the slab's size wasn't varied for this case.", "The face is one ideal slab, without steps, defects or impurities other than any that its description names, and it carries one such molecule in each cell.", "These are calculated steps on ideal slabs, and no forecast of whether or where a film grows, even where the methods agree. A rule that we built on such steps called 22 of 50 published cases of selective deposition rightly (44%), where always saying “no selectivity” gets 25."], "doubts": ["This is one patch of 1.5 nm² of one glass, whose sites differ from each other and from other patches'. It has a hollow about 5 Å deep. All of its Mo is Mo(VI), where a real native oxide has lower oxides and the metal beneath it, which can take or give electrons.", "Some of these results are doubtful; see the notes after them."], "binding": {"value": {"quantity": "adsorption energy, which is negative where it binds. With its sign turned it's the barrier to desorption, if none lies in the way of adsorption", "eV": {"r²SCAN+rVV10": -1.33, "HSE06-D3(BJ)": -1.41, "optB88-vdW": -1.41, "rev-vdW-DF2": -1.08}, "agreement": "The slab's 4 methods with dispersion agree on the sign, and span 0.33 eV, or 25% of r²SCAN+rVV10's value."}, "held_by": "its charge, as an ion, with no bond or hydrogen bond, going by distances", "shortest_distances_Å": {"its H to the face's O": 2.29}, "its_most_stretched_bond": "Si–N, by 3%", "states": {"the surface alone": {"bonded_neighbours_Å": {"Mo29": "O74 1.68, O52 1.71, O27 1.96, O87 1.99, O63 2.01", "O96": "Mo45 1.66"}, "bader_charges_e": {"Mo29": 2.77, "O96": -0.67}, "gap_eV": {"r²SCAN+rVV10": 2.29, "HSE06-D3(BJ)": 3.31}, "band_edges_from_the_vacuum_eV": {"r²SCAN+rVV10": {"highest_filled": -8.36, "lowest_empty": -6.07}, "HSE06-D3(BJ)": {"highest_filled": -9.15, "lowest_empty": -5.84}}, "dipole_e_Å": 0.27}, "the free molecule": {"bonded_neighbours_Å": {"Si106": "N116 1.72, N125 1.72, C107 1.87, C111 1.87", "H128": "C124 1.10", "H131": "C126 1.10"}, "bader_charges_e": {"Si106": 3.08, "H128": -0.03, "H131": -0.02}, "homo_lumo_gap_eV": {"r²SCAN+rVV10": 4.71, "HSE06-D3(BJ)": 5.07}}, "the bound molecule": {"bonded_neighbours_Å": {"Mo29": "O74 1.69, O52 1.72, O63 1.97, O87 1.98, O27 1.98", "O96": "Mo45 1.67", "Si106": "N116 1.75, N125 1.78, C111 1.84, C107 1.84", "H128": "C124 1.10", "H131": "C126 1.10"}, "bader_charges_e": {"Mo29": 2.77, "O96": -0.76, "Si106": 3.06, "H128": 0.09, "H131": 0.06, "sum over the atoms from the gas": 0.96}, "moments_muB": {"cell": 0.0, "Mo45": 0.68, "N125": -0.46, "N116": -0.24}, "gap_eV": {"r²SCAN+rVV10": 0.33, "HSE06-D3(BJ)": 1.33}, "dipole_e_Å": 1.57}}, "vibrations": {"method": "r²SCAN+rVV10, harmonic, with imaginary wavenumbers written as negative", "moving_atoms": "C6H18N2Si", "zero_point_energy_less_the_reactants_eV": 0.03, "wavenumbers_per_cm": [3155, 3147, 3137, 3130, 3126, 3118, 3110, 3108, 3070, 3052, 3037, 3032, 3029, 3027, 2995, 2983, 2966, 2963, 1509, 1499, 1482, 1480, 1469, 1463, 1459, 1455, 1446, 1440, 1434, 1432, 1431, 1423, 1411, 1393, 1293, 1288, 1283, 1247, 1194, 1181, 1137, 1092, 1085, 1063, 1052, 1034, 988, 956, 854, 831, 784, 739, 724, 705, 592, 571, 394, 383, 374, 364, 314, 285, 259, 242, 233, 220, 204, 202, 187, 170, 159, 128, 123, 98, 81, 64, 62, 57, 50, 34, 30]}, "positions_Å": "O27 0.16 7.74 12.76; Mo29 1.97 7.09 13.20; Mo45 6.80 4.76 14.91; O52 2.18 8.25 14.46; O63 3.89 6.68 13.09; O74 1.46 5.62 13.87; O87 2.18 7.14 11.24; O96 5.41 4.91 15.82; Si106 0.91 4.68 19.10; C107 -0.19 6.01 19.74; H108 -0.95 6.25 18.99; H109 -0.72 5.64 20.62; H110 0.32 6.94 20.01; C111 0.12 3.02 19.01; H112 0.67 2.30 18.41; H113 -0.88 3.12 18.58; H114 0.00 2.62 20.02; C115 3.20 5.81 20.20; N116 2.42 4.61 19.97; C117 3.25 3.41 19.93; H118 3.96 5.95 19.42; H119 2.56 6.69 20.21; H120 3.71 5.74 21.16; H121 4.02 3.48 19.15; H122 2.65 2.52 19.75; H123 3.77 3.30 20.89; C124 1.63 6.55 17.10; N125 1.57 5.17 17.52; C126 2.46 4.29 16.81; H127 1.13 7.21 17.80; H128 1.13 6.64 16.13; H129 2.67 6.86 16.95; H130 2.28 3.25 17.06; H131 3.50 4.55 17.03; H132 2.33 4.43 15.73"}, "notes_on_the_binding": ["HSE06-D3(BJ)'s values are less sure, since the program warned of the surface alone and the bound molecule (dispersion reference change)."], "reactions": [{"sort": "a reaction in which the face's O–H bond parts", "equation": "SiMe₂(NMe₂)₂ → SiC₆H₁₈N₂(H)*, with what it took from the face in brackets", "reacting_bonds": {"where_the_path's_search_began": "as in a pose that reacted while it was relaxed", "bonds_to_form": ["N116–H101"], "bonds_to_break": ["O100–H101"]}, "outcome": "No barrier was found along this path. DFT followed it downhill to the reacted state. It starts 0.35 eV below the reactants apart, with the gas's nearest atom 2.4 Å from one of the surface's.", "values": [{"quantity": "reaction energy with all the products on the surface, from the reactants apart", "eV": {"r²SCAN+rVV10": -1.71, "HSE06-D3(BJ)": -1.71, "optB88-vdW": -1.83, "rev-vdW-DF2": -1.62, "ωB97M-V": -1.52}, "agreement": "The slab's 5 methods with dispersion agree on the sign, and span 0.31 eV, or 18% of r²SCAN+rVV10's value."}], "notes": ["HSE06-D3(BJ)'s values are less sure, since the program warned of the surface before the step and the path's end (dispersion reference change)."], "states": [{"state": "the path's start", "is": "no minimum, but the point from which DFT's free relaxation began, as the potential's search placed it", "energy_eV": -0.35, "lengths_Å": {"N116–H101": 3.57, "O100–H101": 0.96}}, {"state": "the path's end", "is": "a minimum", "energy_eV": -1.71, "lengths_Å": {"N116–H101": 1.05, "O100–H101": 1.67}, "bonded_neighbours_Å": {"O100": "Mo57 1.94, Mo17 2.00", "H101": "N116 1.05", "N116": "H101 1.05, C115 1.49, C117 1.49, Si106 1.89"}, "bader_charges_e": {"O100": -1.12, "H101": 0.5, "N116": -1.36, "sum over the atoms from the gas": 0.42}, "gap_eV": {"r²SCAN+rVV10": 1.37, "HSE06-D3(BJ)": 2.28}, "dipole_e_Å": 1.96}], "positions_Å": {"the path's end": "Mo17 -2.46 8.37 16.00; Mo57 -4.33 10.93 16.38; O100 -3.79 9.26 17.19; H101 -3.38 8.93 18.77; Si106 -4.87 8.50 20.56; C107 -4.48 7.64 22.16; H108 -5.39 7.57 22.76; H109 -4.14 6.62 21.98; H110 -3.73 8.14 22.77; C111 -5.70 7.45 19.29; H112 -6.70 7.17 19.61; H113 -5.13 6.54 19.12; H114 -5.79 7.98 18.34; C115 -2.56 10.11 20.20; N116 -3.18 8.82 19.79; C117 -2.23 7.68 19.96; H118 -1.61 10.23 19.66; H119 -3.22 10.93 19.94; H120 -2.37 10.10 21.27; H121 -1.34 7.87 19.38; H122 -2.69 6.76 19.61; H123 -1.98 7.59 21.02; C124 -5.41 10.80 22.02; N125 -5.65 9.98 20.84; C126 -6.45 10.66 19.84; H127 -4.83 10.26 22.77; H128 -6.36 11.10 22.47; H129 -4.86 11.72 21.76; H130 -6.66 10.00 19.00; H131 -5.95 11.56 19.45; H132 -7.41 10.97 20.27"}}, {"sort": "exchange of its NMe₂ with the face's O–H", "equation": "O–H* + SiMe₂(NMe₂)₂ → O–SiMe₂(NMe₂)* + HNMe₂", "reacting_bonds": {"where_the_product's_search_began": "at an OH bonded to two Mo, with that group's own hydrogen", "bonds_to_form": ["H101–N116", "Si106–O100"], "bonds_to_break": ["O100–H101"], "bonds_free_to_break_or_stay": ["Si106–N116"]}, "outcome": "No path for this step was found, so the barrier is unknown. The search ended thus: “The search hadn't ended after 540 DFT calculations.” The product is the lowest that a separate search with the potential found, relaxed by DFT.", "values": [{"quantity": "reaction energy with the by-product in the gas, from the reactants apart", "eV": {"r²SCAN+rVV10": -1.21, "HSE06-D3(BJ)": -1.13, "optB88-vdW": -1.25, "rev-vdW-DF2": -1.09}, "agreement": "The slab's 4 methods with dispersion agree on the sign, and span 0.16 eV, or 13% of r²SCAN+rVV10's value."}], "notes": ["HSE06-D3(BJ)'s values are less sure, since the program warned of the surface before the step and the surface after the step (dispersion reference change)."], "states": [{"state": "the surface after the step", "is": "a minimum", "lengths_Å": {"Si106–O100": 1.73}, "bonded_neighbours_Å": {"O100": "Si106 1.73, Mo57 2.05, Mo17 2.12", "Si106": "N125 1.70, O100 1.73, C107 1.85, C111 1.86"}, "bader_charges_e": {"O100": -1.41, "Si106": 3.09}, "gap_eV": {"r²SCAN+rVV10": 0.21, "HSE06-D3(BJ)": 0.98}, "band_edges_from_the_vacuum_eV": {"r²SCAN+rVV10": {"highest_filled": -5.68, "lowest_empty": -5.47}, "HSE06-D3(BJ)": {"highest_filled": -6.31, "lowest_empty": -5.33}}, "dipole_e_Å": 0.76}]}, {"sort": "scission of its Si–NMe₂ bond", "equation": "SiMe₂(NMe₂)₂ → SiMe₂(NMe₂)* + NMe₂*", "reacting_bonds": {"where_the_path's_search_began": "with the molecule's Si brought to an O atom bonded to one Mo, and its N to a Mo atom bonded to five O, across the bond between those", "bonds_to_form": ["Si106–O3", "N125–Mo13"], "bonds_to_break": ["Si106–N125"], "bonds_free_to_break_or_stay": ["O3–Mo13"]}, "outcome": "One saddle was found on the path.", "doubts": ["Some of these results are doubtful; see the notes after them."], "values": [{"quantity": "barrier, from the bound molecule to the highest saddle", "eV": {"r²SCAN+rVV10": 1.25, "HSE06-D3(BJ)": 1.71, "optB88-vdW": 1.22, "rev-vdW-DF2": 1.09}, "agreement": "The slab's 4 methods with dispersion span 0.62 eV, or 50% of r²SCAN+rVV10's value."}, {"quantity": "energy of the highest saddle, from the reactants apart", "eV": {"r²SCAN+rVV10": -0.08, "HSE06-D3(BJ)": 0.31, "optB88-vdW": -0.19, "rev-vdW-DF2": 0.01}, "agreement": "The slab's 4 methods with dispersion disagree on the sign, and span 0.50 eV, about a value near zero."}, {"quantity": "reaction energy with all the products on the surface, from the reactants apart", "eV": {"r²SCAN+rVV10": -1.52, "HSE06-D3(BJ)": -1.56, "optB88-vdW": -1.71, "rev-vdW-DF2": -1.4}, "agreement": "The slab's 4 methods with dispersion agree on the sign, and span 0.31 eV, or 20% of r²SCAN+rVV10's value."}], "notes": ["HSE06-D3(BJ)'s values are less sure, since the program warned of the surface before the step, the path's start, the saddle and the path's end (dispersion reference change)."], "states": [{"state": "the saddle", "is": "a saddle", "energy_eV": -0.08, "lengths_Å": {"Si106–O3": 1.87, "N125–Mo13": 2.18, "Si106–N125": 2.15, "O3–Mo13": 1.78}, "angles_deg": {"N125–Si106–O3": 72, "Mo13–O3–Si106": 107, "Si106–N125–Mo13": 86, "O3–Mo13–N125": 73}, "imaginary_wavenumber_per_cm": 60, "bonded_neighbours_Å": {"O3": "Mo13 1.78, Si106 1.87", "Mo13": "O23 1.72, O3 1.78, O8 1.82, O35 2.01, O103 2.42, N125 2.18", "Si106": "N116 1.78, N125 2.15, C107 1.87, C111 1.89, O3 1.87", "N125": "C126 1.47, C124 1.47, Si106 2.15, Mo13 2.18"}, "bader_charges_e": {"O3": -1.12, "Mo13": 2.75, "Si106": 3.03, "N125": -1.27, "sum over the atoms from the gas": 0.65}, "moments_muB": {"cell": 0.0, "N116": -0.22, "Mo45": 0.18}, "gap_eV": {"r²SCAN+rVV10": 0.18, "HSE06-D3(BJ)": 0.28}, "dipole_e_Å": 1.2}, {"state": "the path's end", "is": "a minimum", "energy_eV": -1.52, "lengths_Å": {"Si106–O3": 1.7, "N125–Mo13": 1.96, "Si106–N125": 4.13, "O3–Mo13": 1.82}, "bonded_neighbours_Å": {"O3": "Si106 1.70, Mo13 1.82", "Mo13": "O23 1.70, O3 1.82, O8 1.86, O35 2.18, O103 2.45, N125 1.96", "Si106": "N116 1.70, O3 1.70, C111 1.86, C107 1.86", "N125": "C124 1.44, C126 1.45, Mo13 1.96"}, "bader_charges_e": {"O3": -1.28, "Mo13": 2.75, "Si106": 3.1, "N125": -1.12, "sum over the atoms from the gas": 0.7}, "gap_eV": {"r²SCAN+rVV10": 0.3, "HSE06-D3(BJ)": 1.14}, "dipole_e_Å": 1.15}], "notes_on_the_results": {"doubts": ["The single point of the saddle has a force of 0.48 eV/Å, where the run that made its structure had 0.03. That run had no spin, and the single point has moments."]}}], "rates": {"about": "Rates are by transition-state theory, from each named method's energies on r²SCAN+rVV10's structures, with a value for each temperature. The spread is the range of the methods' logarithms. rev-vdW-DF2 and optB88-vdW are close kin, so their agreement shows little. Gases are ideal, with their translation, rigid rotation, symmetry number and spin. Calculated vibrations are r²SCAN+rVV10's harmonic ones, of the whole molecule and of the surface's light atoms that it engages. A small imaginary one counts as real, and any under 50 cm⁻¹ is raised to that. Estimated vibrations come from a rule of ours, which turns a gas's rigid motions into soft vibrations and is fitted to calculated ones, so their prefactors are only typical ones. On 919 calculated states, most of them outside that fit, it misses the free energy's thermal part by 12% on average (about 13-fold in a rate at 280 °C), and by far more with bulky ligands, so it's shifted to match a like calculated state where there is one. Every site is taken to cover 0.2 nm², to match the calculated one, to ignore its neighbours and to trap each molecule that strikes it while it's empty. Desorption follows from that by detailed balance. “At once” marks a constant over kT/h, about 10¹³ s⁻¹, where this theory fails and no spread is given. A reaction's rate is how fast an unreacted site is converted for good, if that were its only reaction. A product can fall back until its by-product leaves, or until a further step uses it up, which is assumed to take a second. Only the time that a site spends unreacted is counted, so a rate can exceed that step's. A reaction with no barrier, whose product lies below the bound molecule, is taken straight from the gas, with no wait as that molecule, so its rate is an upper limit. The rate includes the wait for a molecule, so it can't exceed the collisions, and methods that all reach that limit may still differ on the barrier. Tunnelling, other conformers and a weakly bound molecule's free gliding are left out, so the spread isn't the whole error. These are single steps on an ideal face, and not rates of growth.", "celsius": [150, 250, 350, 450], "gas_pressure_Pa": 10, "log10_collisions_with_a_site_per_second": [4.3, 4.3, 4.2, 4.2], "the_whole_molecule": {"vibrations": "calculated", "entropy_of_adsorption_J_per_mol_K_at_250_C_and_1_bar": -182, "desorption": {"log10_prefactor_per_second_at_250_C": 17.6, "arrhenius_activation_energy_eV_at_250_C": {"r²SCAN+rVV10": 1.21, "rev-vdW-DF2": 0.96, "optB88-vdW": 1.29, "HSE06-D3(BJ)": 1.28}, "log10_rate_constant_per_second": {"r²SCAN+rVV10": [3.1, 5.9, 7.8, 9.1], "rev-vdW-DF2": [6.1, 8.3, 9.8, 10.8], "optB88-vdW": [2.2, 5.1, 7.1, 8.5], "HSE06-D3(BJ)": [2.2, 5.2, 7.2, 8.6], "spread": [3.9, 3.2, 2.7, 2.3]}}, "log10_share_of_sites_taken_if_it_did_not_react": {"r²SCAN+rVV10": [0.0, -1.7, -3.5, -4.9], "rev-vdW-DF2": [-1.8, -4.1, -5.6, -6.6], "optB88-vdW": [0.0, -0.9, -2.9, -4.3], "HSE06-D3(BJ)": [0.0, -1.0, -2.9, -4.3], "spread": [1.8, 3.2, 2.7, 2.3]}}, "reactions": [{"equation": "SiMe₂(NMe₂)₂ → SiC₆H₁₈N₂(H)*, with what it took from the face in brackets", "note": "No barrier was found on the path to its product. By r²SCAN+rVV10 at 150 °C its product mostly falls back, so its rate rests on the assumed further step, and would be higher if that is quicker.", "vibrations": "calculated", "log10_rate_of_first_reaching_its_product_per_site_per_second": {"r²SCAN+rVV10": [4.3, 4.3, 4.2, 4.2], "rev-vdW-DF2": [4.3, 4.3, 4.2, 4.2], "optB88-vdW": [4.3, 4.3, 4.2, 4.2], "HSE06-D3(BJ)": [4.3, 4.3, 4.2, 4.2], "spread": [0.0, 0.0, 0.0, 0.0]}, "log10_rate_per_site_per_second_if_it_were_the_only_reaction": {"r²SCAN+rVV10": [3.6, 0.2, -2.2, -3.9], "rev-vdW-DF2": [2.7, -0.6, -2.9, -4.5], "optB88-vdW": [4.3, 1.3, -1.2, -3.1], "HSE06-D3(BJ)": [3.7, 0.2, -2.2, -3.9], "spread": [1.6, 1.9, 1.7, 1.4]}}, {"equation": "O–H* + SiMe₂(NMe₂)₂ → O–SiMe₂(NMe₂)* + HNMe₂", "note": "No path was found, so it has no rate."}, {"equation": "SiMe₂(NMe₂)₂ → SiMe₂(NMe₂)* + NMe₂*", "note": "By r²SCAN+rVV10 at 450 °C its product mostly falls back, so its rate rests on the assumed further step, and would be higher if that is quicker.", "vibrations": "calculated", "over_its_transition_state_from_the_bound_molecule": {"log10_prefactor_per_second_at_250_C": 9.9, "log10_rate_constant_per_second": {"r²SCAN+rVV10": [-5.1, -2.2, -0.3, 1.1], "rev-vdW-DF2": [-3.1, -0.6, 1.1, 2.3], "optB88-vdW": [-4.7, -1.9, 0.0, 1.4], "HSE06-D3(BJ)": [-10.6, -6.6, -4.0, -2.1], "spread": [7.5, 6.0, 5.1, 4.4]}}, "log10_rate_per_site_per_second_if_it_were_the_only_reaction": {"r²SCAN+rVV10": [-5.1, -3.9, -3.9, -4.7], "rev-vdW-DF2": [-4.9, -4.7, -4.6, -5.6], "optB88-vdW": [-4.7, -2.8, -2.9, -3.5], "HSE06-D3(BJ)": [-10.6, -7.6, -6.9, -6.4], "spread": [5.9, 4.8, 4.0, 2.9]}}]}, "notes_on_the_results": {"doubts": ["In r²SCAN+rVV10 both the bound molecule and the face have gained spin, so an electron has probably moved between them, and the binding includes that.", "The bound molecule is an ion, with a Bader charge of +1.0 e and no bond to the face.", "D3's coefficients for Mo switch near these structures, by a step of about 0.17 eV for each such atom, so HSE06-D3(BJ)'s values are less sure."]}, "run_times": ["placing of the adsorbate's starts, by geometry alone: 5 s on 4 vCPUs (AMD EPYC).", "relaxations with a learned potential, and not DFT, 2 runs (132 atoms): 3 to 53 s each on one shared H100.", "anneals by molecular dynamics, and relaxations with a learned potential, and not DFT, 4 runs (122 to 132 atoms): 47 to 68 s each on one shared H100.", "search for poses with the learned potential PET-MAD-S 1.6.0 and D3 (132 atoms): 2,126 s on 16 vCPUs (AMD EPYC).", "r²SCAN+rVV10 relaxation, with the learned potential PET-MAD choosing the steps, 19 runs (105 to 132 atoms): 68 to 3,406 s each on 16 vCPUs (AMD EPYC, Intel Xeon).", "r²SCAN+rVV10 single point, with a search for lower electronic states, 21 runs (105 to 132 atoms): 164 to 1,361 s each on 16 vCPUs (AMD EPYC, Intel Xeon).", "r²SCAN+rVV10 relaxation of a molecule in the DFT code, with the learned potential PET-MAD choosing the steps, 2 runs (10 to 27 atoms): 36 to 39 s each on 8 vCPUs (AMD EPYC).", "r²SCAN+rVV10 single point of a molecule in the DFT code, with a search for lower electronic states, 2 runs (10 to 27 atoms): 26 to 49 s each on 8 vCPUs (AMD EPYC).", "search for the step's paths with the learned potential PET-MAD and D3(BJ), 2 runs (132 atoms): 7,276 to 7,530 s each on 16 vCPUs (Intel Xeon).", "first guesses at the step's saddles with the learned potential PET-MAD and D3(BJ), 2 runs (132 atoms): 572 to 642 s each on 16 vCPUs (Intel Xeon).", "searches for saddles and their ends with a learned potential, and not DFT, 6 runs (132 atoms): 22 to 570 s each on one shared H100.", "turning groups about their bonds, with no energies, 2 runs: 3 s each on 4 vCPUs (AMD EPYC, Intel Xeon).", "checks of the proposed structures with the learned potential PET-MAD and D3(BJ), 2 runs (132 atoms): 445 to 858 s each on 8 vCPUs (AMD EPYC, Intel Xeon).", "r²SCAN+rVV10 search for saddles and their ends in the DFT code, with the learned potential PET-MAD choosing the steps, 5 runs (132 atoms): 553 to 49,728 s each on 32 vCPUs (AMD EPYC, Intel Xeon).", "search for the lowest product with the learned potential PET-MAD and D3(BJ) (132 atoms): 513 s on 16 vCPUs (Intel Xeon).", "r²SCAN+rVV10 search near a path's top in the DFT code, with the learned potential PET-MAD choosing the steps (132 atoms): 1,650 s on 16 vCPUs (Intel Xeon).", "rev-vdW-DF2 single point, with a search for lower electronic states, 6 runs (105 to 132 atoms): 91 to 456 s each on 16 vCPUs (AMD EPYC, Intel Xeon).", "optB88-vdW single point, with a search for lower electronic states, 6 runs (105 to 132 atoms): 89 to 635 s each on 16 vCPUs (AMD EPYC, Intel Xeon).", "HSE06-D3(BJ) single point, with a search for lower electronic states, 5 runs (122 to 132 atoms): 486 to 2,793 s each on 16 vCPUs (AMD EPYC, Intel Xeon).", "rev-vdW-DF2 single point of a molecule in the DFT code, with a search for lower electronic states, 2 runs (10 to 27 atoms): 18 to 28 s each on 8 vCPUs (AMD EPYC).", "optB88-vdW single point of a molecule in the DFT code, with a search for lower electronic states, 2 runs (10 to 27 atoms): 18 to 35 s each on 8 vCPUs (AMD EPYC).", "HSE06-D3(BJ) single point of a molecule in the DFT code, with a search for lower electronic states (27 atoms): 12 s on one H200.", "HSE06-D3(BJ) single point of a molecule in the DFT code, with a search for lower electronic states (10 atoms): 22 s on 8 vCPUs (AMD EPYC).", "HSE06-D3(BJ) single point, with a search for lower electronic states (105 atoms): 27 s on one H200.", "rev-vdW-DF2 single points on 3 structures in the DFT code, with a search for lower electronic states (132 atoms): 814 s on 16 vCPUs (Intel Xeon).", "optB88-vdW single points on 3 structures in the DFT code, with a search for lower electronic states (132 atoms): 348 s on 16 vCPUs (AMD EPYC).", "HSE06-D3(BJ) single points on 3 structures in the DFT code, with a search for lower electronic states (132 atoms): 1,423 s on 16 vCPUs (AMD EPYC).", "ωB97M-V single point of a molecule in the DFT code, with a search for lower electronic states (27 atoms): 14 s on one H200.", "a run of the DFT code that needed more memory (105 atoms): 702 s on 16 vCPUs (Intel Xeon).", "ωB97M-V single point, with a search for lower electronic states (105 atoms): 1,647 s on 32 vCPUs (Intel Xeon).", "ωB97M-V single point, with a search for lower electronic states (132 atoms): 1,882 s on 16 vCPUs (AMD EPYC).", "r²SCAN+rVV10 force constants by finite differences in the DFT code, 22 runs (105 to 132 atoms): 107 to 5,943 s each on 16 vCPUs (AMD EPYC, Intel Xeon).", "r²SCAN+rVV10 force constants by finite differences in the DFT code (27 atoms): 1,889 s on 8 vCPUs (AMD EPYC)."]}